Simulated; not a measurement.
{"formula": "GaAs", "space_group": "F-43m", "property": "point defect", "of": {"defect": "S on As's site"}, "method": {"name": "r²SCAN supercell at one k-point, searched from several starting structures in PBEsol, corrected for its size, and set against HSE06's band edges", "program": "VASP 6.6.1, with our DFT code for the band edges and the permittivity, and pydefect 0.10.1 for the correction", "known_error": "Twenty donors' levels were 0.15 eV from measured ones on average, but the seven deeper than 0.1 eV were 0.4 off and the worst 1.4; formation energies were 0.5 eV off for Schottky and Frenkel pairs, nearly all in halides, and a like calculation of neutral oxygen vacancies was 0.8 eV off."}, "notes": ["A DX centre isn't ruled out, since the search has missed that deep state of charge −1 in other such donors. Only the nearest neighbours are listed, so longer bonds may be left out."], "caution": "Some of these results are doubtful; see the notes after them.", "values": {"host_band_gap_eV": 1.35, "stable_charges": [1, 0], "further_charges_may_be_stable": true, "transition_levels": [{"charges": "+1/0", "above_valence_band_eV": 1.35, "below_conduction_band_eV": 0.01, "kind": "shallow donor"}], "formation_energy_with_fermi_level_at_valence_band_top_eV": {"+1": -0.1, "0": 1.25}, "formation_energy_with_fermi_level_in_mid_gap_eV": 0.58, "growth_for_these_energies": {"favours_the_defect": "most", "chemical_potentials_from_elements_at_0_K_eV": {"S": -1.55, "As": -0.91}, "in_equilibrium_with": ["solid GaS from the Materials Project"]}}, "measured": ["Measured on GaAs (F-43m): defect level below the conduction band 6.1 meV (for S, donor, As site).", "Measured on GaAs (F-43m): defect level below the conduction band 5.87 meV, or 0.00587 eV (for S, donor, As site).", "Measured on GaAs (F-43m): defect level below the conduction band 5.9 meV (for S, donor).", "Measured on GaAs (F-43m): defect level below the conduction band 6 meV (for S, shallow donor).", "Measured on GaAs (F-43m): defect level below the conduction band 0.006 eV (for S, simple donor)."], "structure": {"cell": {"a": 5.666}, "sites": [["Ga", "4a", 0, 0, 0], ["As", "4c", 0.25, 0.25, 0.25]], "relaxed_in": "r²SCAN", "starting_structure": "a measured one from the Crystallography Open Database"}, "ground_state": {"method": "r²SCAN", "program": "our DFT code", "energy_above_hull_meV_per_atom": 0, "magnetic_order": "none"}, "notes_on_the_results": {"notes": ["Charges from +1 to −3 were calculated, in a supercell of 54 atoms whose images lie 12.0 Å apart. There, at one mean-value k-point, away from Γ, VASP relaxed 16 defect structures with PBEsol, and then, with r²SCAN, the best at each charge that the defect held. A relaxation stops, often at its first step in the second functional, once it is predicted to gain under 4 meV more in the first or 8 meV in the second, and that gain is counted. One that runs out of steps may have up to 50 meV left. The size correction (after Kumagai and Oba) uses a static permittivity of 13.6.", "Aligned by the mean electrostatic potential, HSE06's valence-band top lies 0.16 eV below r²SCAN's, and its conduction-band bottom 0.25 eV above r²SCAN's, whose gap is 0.94 eV with the supercell's settings. Unless it is said below, a deep level stays put while those edges move, so its depth changes by that edge's shift.", "With r²SCAN, VASP also ran the states that are stable or nearly so in a larger supercell, of 128 atoms whose images lie 16.0 Å apart, but at a charge of 0, a carrier that was held in the first cell didn't stay localised there. So they all keep the first cell's energies, of which that state's is less sure than usual.", "The level (+1/0) is shallow: no deeper state of its electron was found by a search that began in PBEsol, and a hydrogen-like model with a calculated band mass of 0.072 free-electron masses binds it by under 0.01 eV.", "At a charge of +1, it has 4 Ga at 2.47 to 2.50 Å, where As had 4 Ga at 2.45 Å.", "With the Fermi level at the valence-band top, the formation energy is 3.58 eV at a charge of −1, 5.53 eV at −2 and 6.83 eV at −3. By these runs those charges are never stable, and in a larger cell the defect may not keep them.", "With the Fermi level less than 0.10 eV above the valence-band top its energy is below zero, so it would form until it had pushed the Fermi level back.", "The remaining notes are on the crystal's structure and ground state.", "At its size, the gap in r²SCAN is typically 20 to 40% too narrow, by our tests, and can be under half the real one."]}, "run_times": {"this_property": ["Our DFT code, r²SCAN single point (2 atoms, 6×6×6 k-mesh): 3 s on 4 vCPUs (AMD EPYC).", "Our DFT code, HSE06 single point with band energies (2 atoms, 7×7×7 k-mesh, bands at 1 k-point): 8 s on 16 vCPUs (AMD EPYC).", "Our DFT code, r²SCAN single point with band energies (2 atoms, 7×7×7 k-mesh, bands at 4 k-points): 4 s on 4 vCPUs (AMD EPYC).", "Our DFT code, r²SCAN DFPT Γ-point phonons, permittivity and Born charges with their ground state (2 atoms, 8×8×8 k-mesh, 8×8×8 k-mesh for the density and further k-points of its own for the field's response): 16 s on 4 vCPUs (Intel Xeon).", "pydefect, finite-size charge corrections, 23 runs: 2 to 4 s each on 4 vCPUs (AMD EPYC), summing to 67 s.", "Its runs, timed or not, include those on the perfect crystal, and any on an element, but not those behind its hull of competing phases."]}}